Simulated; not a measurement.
{"formula": "MgPd6Ga5", "space_group": "Cmmm", "property": "relaxed structure and formation energy", "method": {"name": "r²SCAN", "program": "dft", "known_error": "On alloys and other crystals with few anions or none in our tests, it missed measured formation enthalpies by 0.05 eV per atom and volumes by 1.5% on average. Its competing phases and elements may have used any of our builds. Put on one zero, their energies agreed within 0.13 meV per atom in nine of ten, but about one magnetic run in fifty ended in another state."}, "notes": ["The hull is built from a list of measured and predicted phases of these elements, in the same method. Most of those were relaxed by a learned potential and then loosely by DFT, which in a few left the potential's cell as it was.", "In our tests the cohesive energies of 22 transition metals missed by 0.4 eV per atom on average, and a compound carries its elements' errors in proportion.", "The states at the Fermi level are averaged over about 0.1 eV.", "A label such as Pd1 counts that element's sites, in the structure's order.", "The formation energy is relative to hcp Mg, fcc Pd (ferromagnetic in r²SCAN, unlike the real metal; the moments lower that metal by about 10 meV per Pd atom) and α-Ga.", "Our list of phases has no other structure of this formula, so none was compared."], "structure": {"cell": {"a": 4.365, "b": 13.12, "c": 6.14}, "sites": [["Mg", "2a", 0, 0, 0], ["Pd", "4l", 0, 0.5, 0.2611], ["Pd", "8n", 0, 0.1733, 0.2524], ["Ga", "2d", 0, 0, 0.5], ["Ga", "4i", 0, 0.3392, 0], ["Ga", "4j", 0, 0.3359, 0.5]], "relaxed_in": "r²SCAN", "before_relaxation": {"source": "a calculated one from the Alexandria database", "space_group": "P2/m", "cell": {"a": 4.359, "b": 6.36, "c": 6.874, "beta": 107.87}, "sites": [["Mg", "1a", 0, 0, 0], ["Pd", "2j", 0.5, 0.262, 0], ["Pd", "4o", 0.1715, 0.2524, 0.3415], ["Ga", "1b", 0, 0.5, 0], ["Ga", "2m", 0.3378, 0, 0.676], ["Ga", "2n", 0.3335, 0.5, 0.6683]]}}, "values": {"formation_energy_eV_per_atom": -0.618, "energy_above_hull_meV_per_atom": 56, "cohesive_energy_eV_per_atom": 3.99, "band_gap_eV": 0.0, "states_at_fermi_level_per_eV_per_atom": 0.33, "unenhanced_sommerfeld_coefficient_mJ_per_K2_per_mol_of_atoms": 0.78, "density_g_per_cm3": 9.55, "volume_Å3_per_atom": 14.65, "magnetic_order": "none", "dimensions_of_bonding": 3, "is_polar": false, "nearest_neighbours_Å": {"Pd–Ga": 2.6, "Mg–Pd": 2.71}, "neighbours": {"Mg": "8 Pd (4 at 2.71 and 4 at 2.75 Å) and 6 Ga (4 at 3.04 and 2 at 3.07 Å)", "Pd1": "6 Ga (2 at 2.60, 2 at 2.63 and 2 at 2.65 Å), 2 Mg at 2.71 Å and 1 Pd at 2.93 Å", "Pd2": "7 Ga at 2.62 to 2.74 Å, 1 Mg at 2.75 Å and 6 Pd at 2.97 to 3.15 Å", "Ga1": "8 Pd (4 at 2.63 and 4 at 2.74 Å), 4 Ga at 3.07 Å and 2 Mg at 3.07 Å", "Ga2": "8 Pd (2 at 2.65, 2 at 2.67 and 4 at 2.68 Å), 2 Mg at 3.04 Å and 2 Ga at 3.07 Å", "Ga3": "8 Pd (2 at 2.60, 2 at 2.62 and 4 at 2.66 Å) and 6 Ga (4 at 3.07 and 2 at 3.14 Å)"}, "lowest_mixture_of_other_formulas": [{"formula": "PdGa", "space_group": "P2_13", "share_of_atoms": 0.667, "formation_energy_eV_per_atom": -0.656, "structure_is_from": "the Materials Project"}, {"formula": "MgPd2Ga", "space_group": "Fm-3m", "share_of_atoms": 0.333, "formation_energy_eV_per_atom": -0.71, "structure_is_from": "the Materials Project"}], "energy_above_that_mixture_meV_per_atom": 56}, "notes_on_the_results": {"notes": ["DFT reaches this structure both by itself and after a learned potential has taken the relaxation's first steps. No distortion of lower symmetry was looked for, except any that an order of spins or orbitals brings, so the crystal may be unstable against one.", "The crystal's relaxation began in space group P2/m with 12 atoms in the primitive cell, and ended within 0.03 Å of the higher symmetry of space group Cmmm.", "No lower state came from starting with parallel spins."]}, "run_times": {"relaxation_and_ground_state": ["The learned potential PET-MAD, first guess at the structure, which DFT may not use (12 atoms): 11 s on 4 vCPUs (Intel Xeon).", "r²SCAN single point, 6 runs (12 atoms): from 17 s (192 k-points, light settings) to 41 s (480 k-points) on 4 vCPUs, summing to 2.8 min.", "r²SCAN relaxation, 4 runs (12 atoms): from 7 s (72 k-points, 5 steps) to 24 s (216 k-points, 10 steps) on 16 vCPUs, summing to 62 s.", "r²SCAN single point with band energies (12 atoms, 270 k-points, bands at 204 k-points): 18 s on 16 vCPUs (AMD EPYC).", "Together these used 33 vCPU-minutes."]}}